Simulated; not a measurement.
{"formula": "Ag14Sn2Se9", "space_group": "P-1", "property": "Mössbauer parameters", "of": {"nucleus": "119Sn"}, "method": {"name": "r²SCAN", "program": "dft", "known_error": "In our tests its isomer shifts missed 27 measured ones by 0.12 mm/s on average, and its splittings were typically a quarter off, and too large for tin(II)."}, "notes": ["The parameters are for atoms at rest. Velocities are for the γ ray of 23.87 keV. The splitting has the sign of eQVzz, for the excited level's tabulated quadrupole moment Q of −132 mb (Stone, IAEA, INDC(NDS)-0833, 2021).", "The isomer shift is against CaSnO₃ or SnO₂, from the density at the nucleus by a straight line that is fitted to the measured shifts of 27 sites. How well it ranks similar crystals hasn't been tested.", "Spin–orbit coupling is left out, which can move the gradients at and beside Sn. In our tests it moved some heavy elements' by next to nothing, and Bi's in Bi₂Se₃ by over half.", "The remaining notes are on the crystal's structure and ground state.", "r²SCAN puts Cu's and Ag's filled d levels too high, so such a compound's gap is typically 0.6 to 1.1 eV too narrow, and can close."], "caution": "The crystal's structure or ground state is in some doubt; see the notes after the results.", "structure": {"cell": {"a": 7.392, "b": 8.522, "c": 10.121, "alpha": 86.96, "beta": 86.26, "gamma": 66.87}, "sites": [["Ag", "2i", 0.0114, 0.6169, 0.592], ["Ag", "2i", 0.0259, 0.8793, 0.7537], ["Ag", "2i", 0.062, 0.6619, 0.0364], ["Ag", "2i", 0.1766, 0.8452, 0.4353], ["Ag", "2i", 0.2956, 0.0207, 0.6425], ["Ag", "2i", 0.3201, 0.0813, 0.0808], ["Ag", "2i", 0.3693, 0.782, 0.904], ["Sn", "2i", 0.3886, 0.3343, 0.6925], ["Se", "1a", 0, 0, 0], ["Se", "2i", 0.0022, 0.3218, 0.6907], ["Se", "2i", 0.3087, 0.0867, 0.348], ["Se", "2i", 0.3221, 0.3631, 0.958], ["Se", "2i", 0.3673, 0.6674, 0.6558]], "relaxed_in": "r²SCAN", "starting_structure": "a calculated one from the Alexandria database"}, "values": {"sites": {"Sn": {"isomer_shift_mm_per_s": 3.33, "quadrupole_splitting_mm_per_s": 0.89, "Vzz_1e21_V_per_m2": -9.88, "asymmetry": 0.76, "Vzz_axis": "at 28° to its shortest bond (to Se)"}}}, "ground_state": {"method": "r²SCAN", "program": "dft", "energy_above_hull_meV_per_atom": 86, "magnetic_order": "none"}, "notes_on_the_results": {"notes": ["By Löwdin's projections, Sn's valence shell holds 1.83 s and 1.92 p electrons, of which the p orbital along the axis of Vzz holds 0.71 electrons, and the two across it 0.61 each on average. These counts move charge from anions to cations, so they compare only between sites with like neighbours, and to about 0.03 electron. In our tests an imbalance of under 0.2 electron followed the gradient poorly. In a few test crystals an s electron was worth about +3.6 mm/s of shift, and a p electron −0.4.", "The remaining notes are on the crystal's structure and ground state.", "Started from a learned potential's guess instead, DFT relaxes the crystal into another form, with space group P-1 and 23.31 Å³ per atom, which is 6 meV per atom lower, and which the energy above the hull doesn't count."]}, "run_times": {"this_property": ["r²SCAN single point with electric field gradients (25 atoms, 80 k-points): 75 s on 16 vCPUs (Intel Xeon).", "r²SCAN single point (25 atoms, 80 k-points): 70 s on 16 vCPUs (Intel Xeon).", "Together these used 39 vCPU-minutes."]}}